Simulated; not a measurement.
{"material": "amorphous SiO₂/largely crystalline HfO₂ with an oxide layer of 50% Mg and 50% Sc", "family": "dipole layers between amorphous silica and largely crystalline hafnia", "design": {"dopant": "Sc", "codopant": "Mg", "share": 50}, "added_cations_1e14_per_cm2": {"Mg": 3.63, "Sc": 3.63}, "method": "Learned potentials made this structure. NEP89 quenched the two films, and PET-MAD relaxed them, and then, with every mass set to 25 u, melted the middle of the stack at 5000 K, held it at 3200 K for 4.5 ps, cooled it to 1400 K in 9 ps and then to 100 K, and relaxed it. r²SCAN at 500 eV (PAW, Γ point, dipole correction) then relaxed it for up to 12 steps, towards 0.12 eV/Å. Atoms tagged 0 stayed where the potentials put them, and those tagged 2 moved as one body. The undoped stacks' and crystalline oxides' values were calculated beforehand in the DFT code, with the same PAW files. A threshold shift is the vacuum step of a blank, which is the same stack with a layer of HfO₂, less this stack's.", "check_against_measurements": "This method missed its check: for six elements, differences between mean shifts were 0.32 V off, where 0.25 was allowed and predicting no change gives 0.44. That supports a large change's direction, and not its size. The other quantities are unchecked. Measured with Sc alone, in other stacks: −0.05 V for a whole film of its oxide, with fixed charge taken out (Adachi et al., ECS Transactions 11(4), 157, 2007).", "limits": "There is no silicon channel, gate metal or fixed charge, and the layer was put at the interface by hand. The potentials have no explicit long-range electrostatics. PET-MAD's energies favour large dipoles more than r²SCAN's do, so it probably exaggerates differences between layers. The slab's free faces can set its gap. The melt's height is fixed by an assumed volume for each oxide, which the added thickness mostly repeats.", "note": "This is one small glass. Its step scatters from glass to glass by 0.6 to 1.2 V, depending on the layer, so only the mean of many is a prediction. A state's shares are as the DFT code divides it among the atoms, and another division would give other shares.", "zero_of_the_shifts": "The blank only adds HfO₂ to HfO₂, which should shift nothing, yet its vacuum step lies 0.26 ± 0.05 V from that of the stack with no layer, for an unknown cause. So the zero of these shifts is unsure by about that much, and those from the blank were mostly more negative than the measured ones.", "threshold_shift_of_all_cells_V": {"mean": -0.277, "standard_error": 0.072, "cells": 128, "mean_from_the_stack_with_no_layer": -0.012}, "r2SCAN": {"vacuum_step_hafnia_less_silica_eV": 0.928, "slab_gap_eV": 3.044, "highest_filled_state_shares": {"O": 0.96, "Si": 0.0, "Hf": 0.04, "Sc": 0.0, "Mg": 0.0}, "lowest_empty_state_shares": {"O": 0.65, "Si": 0.19, "Hf": 0.01, "Sc": 0.01, "Mg": 0.15}, "threshold_shift_V": -2.623, "largest_force_left_eV_per_angstrom": 1.364, "dopants": {"Mg": {"effective_coordination_number": 3.74, "oxygen_bond_angstrom": 2.013, "share_of_its_oxygens_on_Si": 0.77, "share_of_its_oxygens_on_Hf": 0.46}, "Sc": {"effective_coordination_number": 5.13, "oxygen_bond_angstrom": 2.105, "share_of_its_oxygens_on_Si": 0.35, "share_of_its_oxygens_on_Hf": 0.7}}, "Si_O_Si_bridges": 40, "oxygens_on_one_Si": 16, "O_O_bonds": 0}, "structure_from_the_learned_potentials": {"cell_angstrom": [10.5, 10.5, 28.0], "elements": "O O O O O Si Si O O O O O O O Si O O Si O O O Si Si Si Si O O Si O O O Si O Si O O O O O O O Si O O O Si O Si O O Si Si O O Si O Si O O Si Si O O O Si O Si O O Si O Si O O O O Hf Hf O Hf Hf O O O O O O O O Hf O O Hf Hf O Hf O Hf Hf O O O Hf O Hf Hf O Hf O Hf O O O O Hf O Hf Hf O Hf O Hf O Hf O O O O O O O O O O O O O O O Hf Hf Hf O O O O O Sc O Sc O Sc O Mg Mg O O O Sc Mg Mg O", "tags": "000100001100000111100001011101001111100100100110101111101101001110011110211212212211111222212122211111211222112122121222111211122212112221212112111111111111111111", "positions_angstrom": [[8.595, 2.858, 5.058], [7.49, 2.323, 7.369], [4.572, 2.184, 7.653], [3.466, 4.83, 16.761], [8.938, 7.068, 8.31], [7.246, 3.088, 5.96], [4.482, 1.883, 6.064], [7.182, 4.684, 6.242], [6.715, 3.852, 11.185], [3.978, 0.002, 9.683], [0.291, 10.341, 7.723], [3.583, 8.041, 5.606], [9.866, 8.601, 6.017], [5.073, 6.066, 6.171], [10.054, 2.414, 5.661], [9.28, 3.47, 11.732], [1.896, 8.472, 10.05], [4.259, 1.55, 9.176], [3.2, 4.841, 9.966], [5.875, 2.416, 5.38], [7.478, 7.368, 6.208], [3.532, 6.531, 6.211], [8.811, 2.454, 8.291], [1.086, 6.786, 13.622], [6.568, 6.095, 6.745], [8.598, 3.755, 9.186], [1.017, 8.398, 13.469], [2.831, 3.391, 10.908], [2.935, 6.519, 7.731], [1.524, 3.312, 11.746], [10.207, 0.818, 5.323], [3.209, 9.513, 6.194], [4.212, 3.494, 11.771], [8.901, 8.485, 11.057], [6.856, 6.816, 14.639], [2.158, 10.329, 14.972], [9.02, 1.163, 9.2], [2.65, 5.409, 5.397], [6.499, 6.269, 8.366], [5.536, 1.903, 10.097], [4.184, 0.282, 5.819], [2.167, 3.931, 5.938], [1.09, 6.032, 9.451], [8.343, 9.506, 7.835], [10.048, 2.59, 7.271], [7.762, 6.629, 9.324], [2.933, 2.308, 9.71], [9.527, 10.202, 8.733], [8.168, 5.727, 10.599], [0.786, 3.398, 5.234], [4.218, 4.145, 15.452], [0.846, 9.913, 14.035], [9.697, 9.566, 10.191], [4.369, 7.983, 10.172], [1.109, 7.154, 10.644], [2.064, 4.099, 7.572], [3.342, 9.018, 9.404], [9.941, 9.854, 14.867], [1.741, 9.798, 5.599], [8.247, 4.07, 10.735], [8.673, 8.107, 7.041], [3.147, 9.31, 7.796], [7.526, 8.045, 10.15], [8.479, 5.361, 16.849], [5.366, 6.752, 13.93], [3.262, 2.797, 5.533], [2.335, 5.307, 8.643], [1.866, 6.535, 12.019], [6.048, 1.85, 12.789], [5.634, 2.699, 11.522], [8.069, 8.734, 12.406], [0.245, 10.005, 6.133], [4.015, 2.944, 22.875], [8.336, 2.705, 16.23], [10.141, 6.027, 13.847], [1.574, 2.943, 22.935], [1.158, 1.07, 18.769], [2.723, 4.693, 22.51], [9.223, 8.192, 20.921], [6.596, 9.757, 17.378], [0.135, 6.442, 21.411], [9.264, 9.948, 22.871], [5.048, 6.653, 19.312], [7.63, 7.882, 18.024], [5.88, 5.067, 17.605], [2.849, 8.115, 16.981], [8.038, 3.569, 18.912], [9.263, 2.947, 22.874], [6.822, 2.945, 22.928], [2.722, 1.192, 22.509], [6.503, 1.195, 21.11], [7.24, 10.369, 15.497], [7.969, 4.694, 22.502], [4.121, 5.009, 18.756], [1.574, 9.941, 22.934], [0.136, 2.944, 21.405], [9.226, 1.201, 20.917], [9.094, 0.768, 16.104], [3.798, 9.118, 15.66], [2.713, 2.006, 17.716], [0.366, 2.905, 14.763], [8.71, 1.448, 13.887], [2.722, 8.191, 22.511], [8.619, 10.118, 17.67], [9.595, 4.339, 15.407], [5.385, 6.445, 21.401], [6.499, 4.695, 21.111], [7.97, 8.194, 22.503], [4.635, 5.412, 14.462], [6.705, 3.158, 17.618], [3.975, 1.195, 20.923], [5.491, 8.148, 16.6], [6.823, 6.445, 22.927], [4.016, 9.947, 22.881], [9.57, 8.325, 18.59], [3.974, 8.199, 20.924], [1.64, 6.404, 16.924], [7.972, 1.195, 22.501], [1.251, 1.194, 21.119], [0.138, 9.942, 21.404], [4.993, 3.048, 19.091], [9.689, 4.556, 18.727], [2.531, 6.277, 18.747], [5.385, 2.944, 21.402], [0.721, 0.478, 12.845], [10.155, 6.432, 19.303], [0.321, 2.934, 19.281], [1.249, 4.695, 21.124], [1.576, 6.442, 22.942], [4.018, 6.445, 22.878], [6.361, 1.236, 17.922], [6.824, 9.945, 22.929], [5.299, 9.721, 19.153], [0.144, 9.888, 19.309], [9.22, 4.7, 20.919], [3.972, 4.699, 20.921], [9.264, 6.444, 22.882], [0.39, 1.118, 16.932], [1.251, 8.189, 21.122], [4.32, 1.036, 18.587], [5.384, 9.946, 21.405], [6.842, 6.564, 16.792], [2.746, 10.252, 18.973], [6.501, 8.196, 21.112], [10.084, 7.377, 11.195], [1.987, 6.383, 14.866], [0.424, 4.712, 16.991], [0.009, 2.334, 12.826], [5.591, 6.609, 12.296], [1.983, 1.926, 15.772], [3.207, 3.083, 14.824], [7.123, 2.598, 14.311], [4.528, 0.098, 16.687], [8.224, 6.119, 13.315], [3.919, 6.223, 11.292], [5.637, 3.311, 15.713], [4.539, 8.144, 14.02], [8.054, 4.348, 14.095], [3.679, 8.263, 18.926], [8.2, 10.069, 13.806], [5.946, 8.284, 11.345], [0.149, 7.704, 17.084]]}, "structure_after_r2SCAN": {"cell_angstrom": [10.5, 10.5, 28.0], "elements": "O O O O O Si Si O O O O O O O Si O O Si O O O Si Si Si Si O O Si O O O Si O Si O O O O O O O Si O O O Si O Si O O Si Si O O Si O Si O O Si Si O O O Si O Si O O Si O Si O O O O Hf Hf O Hf Hf O O O O O O O O Hf O O Hf Hf O Hf O Hf Hf O O O Hf O Hf Hf O Hf O Hf O O O O Hf O Hf Hf O Hf O Hf O Hf O O O O O O O O O O O O O O O Hf Hf Hf O O O O O Sc O Sc O Sc O Mg Mg O O O Sc Mg Mg O", "tags": "000100001100000111100001011101001111100100100110101111101101001110011110211212212211111222212122211111211222112122121222111211122212112221212112111111111111111111", "positions_angstrom": [[8.595, 2.858, 5.058], [7.49, 2.323, 7.369], [4.572, 2.184, 7.653], [4.024, 5.357, 16.53], [8.938, 7.068, 8.31], [7.246, 3.088, 5.96], [4.482, 1.883, 6.064], [7.182, 4.684, 6.242], [7.414, 3.414, 11.486], [3.947, 0.107, 9.656], [0.291, 10.341, 7.723], [3.583, 8.041, 5.606], [9.866, 8.601, 6.017], [5.073, 6.066, 6.171], [10.054, 2.414, 5.661], [10.088, 4.006, 11.286], [1.885, 8.513, 9.934], [4.388, 1.617, 9.211], [3.385, 5.0, 9.879], [5.875, 2.416, 5.38], [7.478, 7.368, 6.208], [3.532, 6.531, 6.211], [8.811, 2.454, 8.291], [1.556, 7.204, 13.441], [6.568, 6.095, 6.745], [8.589, 3.796, 9.107], [1.403, 8.77, 13.034], [3.282, 3.634, 10.942], [2.935, 6.519, 7.731], [2.158, 3.686, 11.998], [10.207, 0.818, 5.323], [3.209, 9.513, 6.194], [4.797, 3.742, 11.542], [9.003, 8.554, 11.011], [7.438, 7.083, 14.207], [2.772, 10.66, 14.453], [8.998, 1.158, 9.204], [2.65, 5.409, 5.397], [6.499, 6.269, 8.366], [5.764, 1.85, 10.059], [4.184, 0.282, 5.819], [2.167, 3.931, 5.938], [1.1, 6.011, 9.447], [8.343, 9.506, 7.835], [10.048, 2.59, 7.271], [7.738, 6.698, 9.346], [3.172, 2.479, 9.822], [9.527, 10.202, 8.733], [8.108, 5.737, 10.582], [0.786, 3.398, 5.234], [4.738, 4.658, 15.22], [1.406, 10.31, 13.576], [9.866, 9.546, 10.121], [4.423, 8.161, 10.157], [1.177, 7.188, 10.584], [2.064, 4.099, 7.572], [3.34, 9.108, 9.397], [10.519, 10.374, 14.445], [1.741, 9.798, 5.599], [8.628, 4.149, 10.684], [8.673, 8.107, 7.041], [3.147, 9.31, 7.796], [7.599, 8.128, 10.167], [9.049, 5.842, 16.454], [5.935, 7.078, 13.554], [3.262, 2.797, 5.533], [2.335, 5.307, 8.643], [2.12, 6.704, 11.868], [6.156, 1.732, 12.852], [6.0, 2.591, 11.519], [8.336, 9.026, 12.352], [0.245, 10.005, 6.133], [4.758, 3.622, 22.496], [8.905, 3.183, 15.896], [10.681, 6.387, 13.774], [2.316, 3.622, 22.557], [1.859, 1.706, 18.444], [3.465, 5.371, 22.131], [9.966, 8.871, 20.542], [7.317, 10.412, 16.998], [0.877, 7.12, 21.032], [10.006, 10.626, 22.492], [5.768, 7.336, 18.911], [8.356, 8.492, 17.584], [6.494, 5.724, 17.176], [3.681, 8.627, 16.562], [8.696, 4.19, 18.566], [10.006, 3.625, 22.495], [7.564, 3.623, 22.55], [3.464, 1.871, 22.13], [7.245, 1.874, 20.731], [7.88, 11.179, 15.148], [8.711, 5.373, 22.124], [4.806, 5.69, 18.425], [2.316, 10.619, 22.555], [0.879, 3.623, 21.026], [9.968, 1.879, 20.539], [9.888, 1.383, 15.677], [4.54, 9.652, 15.206], [3.382, 2.622, 17.363], [0.788, 3.026, 14.606], [9.191, 1.894, 13.307], [3.465, 8.87, 22.132], [9.312, 10.771, 17.271], [10.178, 4.732, 15.129], [6.127, 7.123, 21.022], [7.241, 5.374, 20.733], [8.712, 8.872, 22.124], [5.071, 5.957, 14.269], [7.358, 3.817, 17.263], [4.718, 1.874, 20.545], [6.326, 8.845, 16.0], [7.565, 7.124, 22.548], [4.758, 10.626, 22.502], [10.264, 8.992, 18.223], [4.716, 8.877, 20.545], [2.269, 7.022, 16.664], [8.714, 1.874, 22.122], [1.993, 1.872, 20.741], [0.88, 10.621, 21.026], [5.693, 3.713, 18.72], [10.35, 5.188, 18.394], [3.216, 6.977, 18.453], [6.127, 3.623, 21.023], [1.283, 0.852, 12.367], [10.888, 7.084, 18.88], [1.011, 3.596, 18.896], [1.991, 5.374, 20.745], [2.318, 7.12, 22.563], [4.761, 7.123, 22.499], [6.953, 1.878, 17.485], [7.566, 10.624, 22.55], [6.006, 10.36, 18.717], [0.832, 10.539, 18.951], [9.962, 5.379, 20.54], [4.714, 5.377, 20.542], [10.006, 7.122, 22.504], [1.159, 1.496, 16.616], [1.993, 8.867, 20.743], [5.002, 1.683, 18.213], [6.127, 10.624, 21.027], [7.517, 7.169, 16.38], [3.443, 10.878, 18.654], [7.243, 8.874, 20.733], [10.126, 7.354, 11.18], [2.595, 6.997, 14.602], [1.035, 5.326, 16.619], [0.459, 2.66, 12.574], [5.909, 6.74, 11.954], [2.72, 2.218, 15.44], [3.693, 3.642, 14.559], [7.595, 2.848, 14.039], [5.008, 0.711, 16.241], [8.86, 6.334, 12.965], [4.15, 6.414, 11.161], [6.169, 3.837, 15.392], [5.285, 8.609, 13.449], [8.71, 4.596, 13.736], [4.317, 8.924, 18.582], [8.689, 10.534, 13.498], [5.915, 8.659, 11.432], [0.879, 8.427, 16.72]]}, "run_times": ["melt and quench of 2 cells with the learned potential PET-MAD, 64 runs (162 atoms): 2,001 to 4,975 s each on 4 vCPUs (AMD EPYC, Intel Xeon).", "r²SCAN relaxation, 128 runs (162 atoms): 108 to 693 s each on 16 vCPUs (AMD EPYC, Intel Xeon).", "HSE06 single point, 4 runs (162 atoms): 415 to 692 s each on 16 vCPUs (AMD EPYC)."]}